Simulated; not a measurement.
{"material": "amorphous Zn₅₅Sn₄₅ oxide", "family": "amorphous oxide semiconductors", "design": {"base": "Sn", "second": "Zn", "second_percent": 55, "third": null, "third_percent": 0, "fourth": null, "fourth_percent": 0}, "nominal_atomic_percent": {"O": 59.18, "Sn": 18.37, "Zn": 22.45}, "method": "One cell of this glass, which learned potentials quenched from the melt and DFT then relaxed. One cell's values scatter about the glass's. Springs kept the hot anions from pairing. So fast a quench leaves more disorder than a real glass has, and the composition may really crystallise or unmix. VASP then calculated the cells in r²SCAN+rVV10 at one k-point, without spin. A cell counts as relaxed if no force is over 0.15 eV/Å. A learned potential proposes how the ions follow a strain or a field, and directions in which it slides are pinned. That can leave one cell's modulus a fifth too high. The moduli are Voigt's averages, an upper bound. Neighbours are counted within 1.32 times the cation's usual distance to its three nearest anions, and their means are over the cations. The mean bond length averages each kind of bond's median. The formation energy is from the elements' crystals and molecules, whose runs had their own cutoff and k-meshes, with no correction. The electrons' responses are plain r²SCAN's. ε∞ is from our DFT code, by perturbation theory on a 3×3×3 mesh, with the cells as VASP had relaxed them. The ions' part of κ is VASP's, with Born charges from a finite field at one k-point. The spectrum is VASP's, of independent electrons on a 3×3×3 mesh, with the empty bands raised by HSE06's shift. Tauc's line is fitted where α is 30,000 to 200,000 per cm, and no gap is given where it ends well below the cells' lowest transitions. The index is at 633 nm, from our DFT code's ε∞, with that spectrum's dispersion.", "check_against_measurements": {"summary": "Against measurements on dense films and bulk glasses of oxides and oxynitrides, this method's mean error, and its root-mean-square error in a change, were: density 1% low and 5% (45 cases); Young's modulus 18% low and 21% (29 cases); index 1% high and 3% (34 cases); dielectric constant κ 3% low and 37% (76 cases); Tauc gap 13% low and 23% (31 cases, and 1 with no value). Over amorphous materials of all sorts, they were 1% high and 2% for 50 bond lengths, and 1% high and 13% for 53 coordination numbers. No formation energy or thermal conductivity was compared. Those cases had ε∞ from VASP's finite field at one k-point, so the index and κ with our DFT code's ε∞ haven't been compared with measurements.", "properties": {"density": {"bar": "met", "least_change_taken_as_resolved": "12%"}, "Young's modulus": {"bar": "missed, with an error in a change of 21% (23% among films), against a bar of 11% and 64% for predicting no change", "least_change_taken_as_resolved": "26%"}, "refractive index": {"bar": "missed, with an error in a change of 4.1% among films, against a bar of 3.5% and 19% for predicting no change", "least_change_taken_as_resolved": "7%"}, "dielectric constant κ": {"bar": "missed, with an error in a change of 37% (45% among films), against a bar of 15% and 90% for predicting no change", "least_change_taken_as_resolved": "57%"}, "mean bond length": {"bar": "missed, with an error in a change of 2.7% among films, against a bar of 2% and 22% for predicting no change", "least_change_taken_as_resolved": "4%"}, "mean coordination number": {"bar": "missed, with an error in a change of 13% (15% among films), against a bar of 10% and 69% for predicting no change", "least_change_taken_as_resolved": "17%"}}}, "atoms_in_the_cell": {"O": 58, "Sn": 18, "Zn": 22}, "density_g_per_cm3": 6.133, "youngs_modulus_gpa": 106.901, "mean_coordination": 5.175, "mean_bond_length_angstrom": 2.047, "formation_energy_ev_per_atom": -1.676, "static_dielectric_constant": 13.762, "refractive_index": 2.107, "bulk_modulus_gpa": 108.0, "shear_modulus_gpa": 40.037, "electronic_dielectric_constant": 4.211, "hse06_gap_between_levels_at_gamma_ev": 2.24, "failures": [], "structure_from_the_learned_potential": {"cubic_cell_side_angstrom": 10.721, "positions_angstrom": {"O": [[6.008, 6.808, 2.053], [4.009, 7.651, 7.644], [1.675, 5.5, 7.91], [7.09, 2.923, 5.763], [9.213, 7.078, 4.218], [6.613, 3.778, 2.713], [2.709, 8.996, 2.127], [0.302, 0.409, 10.365], [6.758, 5.145, 7.362], [0.697, 6.096, 2.126], [1.621, 3.317, 3.362], [10.497, 8.704, 1.683], [5.931, 10.677, 9.14], [8.742, 5.526, 1.644], [4.21, 2.543, 6.678], [1.458, 0.542, 1.96], [9.843, 3.506, 7.564], [1.664, 3.191, 6.164], [4.049, 1.321, 3.389], [8.276, 10.432, 10.598], [8.704, 0.79, 8.159], [9.464, 4.178, 4.635], [10.289, 5.68, 9.968], [6.667, 7.972, 6.08], [8.197, 7.843, 0.31], [1.416, 2.771, 8.869], [9.146, 2.747, 2.242], [0.725, 8.796, 4.281], [2.719, 9.692, 9.996], [8.366, 8.838, 8.252], [6.359, 7.173, 9.139], [5.523, 9.384, 0.933], [5.032, 9.267, 4.001], [10.086, 1.345, 4.195], [9.44, 9.551, 5.66], [0.858, 3.166, 0.787], [6.337, 2.469, 8.48], [7.723, 9.055, 3.235], [2.069, 0.618, 4.966], [3.271, 7.82, 5.083], [3.978, 5.155, 6.689], [0.97, 6.112, 5.271], [4.014, 4.481, 9.215], [9.498, 6.549, 7.124], [7.205, 1.201, 3.419], [0.519, 10.72, 7.592], [3.787, 1.672, 10.196], [6.37, 2.077, 0.636], [6.033, 5.82, 4.51], [3.94, 4.086, 1.449], [1.152, 8.085, 7.232], [3.822, 10.304, 7.114], [8.712, 2.958, 10.152], [4.328, 3.857, 4.317], [3.495, 6.503, 2.686], [0.152, 8.405, 9.882], [6.424, 4.68, 10.702], [6.254, 10.608, 6.162]], "Sn": [[8.399, 2.573, 4.184], [2.895, 2.428, 4.683], [5.031, 5.143, 2.842], [7.884, 3.786, 1.085], [9.983, 6.946, 0.739], [2.754, 3.785, 7.774], [7.619, 6.997, 7.555], [7.503, 1.354, 9.75], [10.44, 7.736, 5.722], [4.755, 8.791, 6.05], [2.542, 6.688, 6.521], [0.312, 2.086, 2.48], [4.897, 3.317, 10.553], [9.884, 10.058, 9.097], [1.264, 9.635, 0.674], [5.219, 1.003, 7.493], [5.624, 4.339, 5.81], [4.574, 8.226, 2.312]], "Zn": [[9.651, 9.015, 3.427], [9.907, 5.467, 3.318], [10.533, 3.772, 9.731], [0.331, 10.695, 5.382], [6.846, 6.515, 0.315], [2.765, 10.535, 3.367], [5.625, 2.004, 2.66], [6.909, 9.012, 9.661], [7.95, 3.488, 7.537], [8.032, 10.158, 6.772], [7.599, 9.415, 1.403], [7.28, 7.268, 4.136], [0.297, 6.778, 8.585], [4.402, 10.518, 10.483], [0.053, 4.447, 6.057], [1.835, 1.75, 10.479], [0.166, 1.891, 7.57], [4.86, 6.083, 8.475], [2.196, 9.661, 8.069], [1.969, 4.558, 1.783], [1.792, 7.365, 3.385], [6.61, 10.356, 4.176]]}}, "structure_relaxed_by_dft": {"cubic_cell_side_angstrom": 10.683, "positions_angstrom": {"O": [[5.995, 6.772, 2.057], [3.976, 7.641, 7.626], [1.645, 5.474, 7.878], [7.066, 2.892, 5.763], [9.187, 7.05, 4.188], [6.622, 3.761, 2.718], [2.69, 8.935, 2.106], [0.294, 0.416, 10.338], [6.734, 5.12, 7.346], [0.708, 6.093, 2.087], [1.623, 3.325, 3.352], [10.422, 8.701, 1.693], [5.923, 10.622, 9.111], [8.705, 5.528, 1.658], [4.195, 2.54, 6.659], [1.479, 0.548, 1.955], [9.817, 3.491, 7.552], [1.635, 3.158, 6.148], [4.046, 1.322, 3.355], [8.274, 10.413, 10.579], [8.644, 0.8, 8.117], [9.416, 4.169, 4.628], [10.189, 5.656, 9.924], [6.62, 7.945, 6.056], [8.162, 7.834, 0.305], [1.429, 2.75, 8.837], [9.124, 2.732, 2.231], [0.74, 8.781, 4.281], [2.698, 9.653, 9.974], [8.351, 8.804, 8.217], [6.331, 7.149, 9.105], [5.507, 9.333, 0.925], [4.95, 9.271, 3.972], [10.064, 1.331, 4.18], [9.383, 9.517, 5.622], [0.877, 3.167, 0.777], [6.258, 2.488, 8.512], [7.658, 9.02, 3.242], [2.094, 0.603, 4.956], [3.275, 7.766, 5.048], [3.953, 5.14, 6.657], [0.976, 6.088, 5.225], [3.978, 4.489, 9.194], [9.46, 6.506, 7.082], [7.195, 1.184, 3.389], [0.506, 10.674, 7.554], [3.796, 1.648, 10.081], [6.354, 2.057, 0.648], [6.012, 5.789, 4.504], [3.962, 4.036, 1.421], [1.132, 8.056, 7.203], [3.773, 10.279, 7.104], [8.69, 2.949, 10.112], [4.308, 3.842, 4.307], [3.477, 6.442, 2.657], [0.153, 8.368, 9.86], [6.419, 4.663, 10.651], [6.189, 10.58, 6.155]], "Sn": [[8.371, 2.554, 4.172], [2.887, 2.415, 4.663], [5.023, 5.099, 2.83], [7.878, 3.787, 1.082], [9.942, 6.934, 0.74], [2.745, 3.773, 7.745], [7.588, 6.973, 7.52], [7.48, 1.351, 9.726], [10.395, 7.709, 5.692], [4.722, 8.781, 6.031], [2.527, 6.665, 6.498], [0.328, 2.089, 2.463], [4.91, 3.291, 10.462], [9.846, 10.032, 9.057], [1.247, 9.603, 0.692], [5.162, 1.001, 7.513], [5.605, 4.311, 5.802], [4.554, 8.178, 2.302]], "Zn": [[9.596, 9.028, 3.438], [9.906, 5.441, 3.308], [10.503, 3.755, 9.667], [0.351, 10.642, 5.369], [6.825, 6.494, 0.313], [2.806, 10.472, 3.364], [5.614, 1.986, 2.608], [6.893, 8.97, 9.649], [7.93, 3.477, 7.529], [7.984, 10.139, 6.732], [7.589, 9.406, 1.416], [7.256, 7.222, 4.098], [0.275, 6.749, 8.558], [4.386, 10.458, 10.453], [0.035, 4.454, 6.052], [1.85, 1.737, 10.446], [0.227, 1.897, 7.489], [4.835, 6.07, 8.454], [2.178, 9.618, 8.057], [1.999, 4.559, 1.761], [1.79, 7.332, 3.388], [6.55, 10.334, 4.169]]}}, "run_times": ["r²SCAN response to a field in our DFT code, 4 runs (98 atoms): 26 to 29 s each on one H100."]}